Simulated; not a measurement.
{"formula": "Sc3InS6", "space_group": "R3", "property": "point defect", "of": {"defect": "interstitial S"}, "method": {"name": "r²SCAN supercell at one k-point, searched from several starting structures in PBEsol, corrected for its size, and set against HSE06's band edges", "program": "VASP 6.6.1, with our DFT code for the band edges and the permittivity, and pydefect 0.10.1 for the correction"}, "notes": ["Charges from +4 to −2 were calculated, in a supercell of 50 atoms whose images lie 9.5 Å apart. There, at one mean-value k-point, away from Γ, VASP relaxed 23 defect structures with PBEsol, and then, with r²SCAN, the best at each charge that the defect held. A relaxation stops, often at its first step in the second functional, once it is predicted to gain under 4 meV more in the first or 8 meV in the second, and that gain is counted. One that runs out of steps may have up to 50 meV left. The size correction (after Kumagai and Oba) uses a static permittivity of 20 to 23 by axis.", "The remaining notes are on the crystal's structure and ground state.", "The gap in r²SCAN is typically 20 to 30% too narrow, by our tests."], "caution": "Some of these results are doubtful; see the notes after them.", "values": {"host_band_gap_eV": 2.4, "stable_charges": [4, 3, 2, 0, -2], "further_charges_may_be_stable": true, "transition_levels": [{"charges": "+4/+3", "above_valence_band_eV": 0.46, "below_conduction_band_eV": 1.95}, {"charges": "+3/+2", "above_valence_band_eV": 0.56, "below_conduction_band_eV": 1.85}, {"charges": "+2/0", "above_valence_band_eV": 0.61, "below_conduction_band_eV": 1.8}, {"charges": "0/-2", "above_valence_band_eV": 2.16, "below_conduction_band_eV": 0.24}], "formation_energy_with_fermi_level_at_valence_band_top_eV": {"+4": -1.08, "+3": -0.62, "+2": -0.07, "+1": 0.7, "0": 1.15, "-2": 5.47}, "formation_energy_with_fermi_level_in_mid_gap_eV": 1.15, "growth_for_these_energies": {"favours_the_defect": "most", "chemical_potentials_from_elements_at_0_K_eV": {"S": 0.0}, "in_equilibrium_with": ["the phases into which the crystal would decompose, in its place", "elemental S"]}, "opposite_growth": {"chemical_potentials_from_elements_at_0_K_eV": {"S": -1.03}, "in_equilibrium_with": ["the phases into which the crystal would decompose, in its place", "solid In₂S₃ from the Materials Project", "solid InS from the Materials Project"], "adds_to_formation_energy_eV": 1.03}, "unpaired_electrons": {"+4": 0, "+3": 1, "+2": 0, "0": 0, "-2": 0}, "capture_of_a_carrier": {"charge_before": 2, "captures": "electron", "zero_phonon_line_eV": 1.63, "relaxation_energy_eV": 1.33, "mean_phonon_energy_meV": null, "huang_rhys_factor": null, "classical_barrier_to_nonradiative_capture_eV": null, "emission_peak_if_radiative_eV": null, "emission_width_at_300_K_eV": null}}, "structure": {"cell": {"a": 6.495, "c": 17.626}, "sites": [["Sc", "3a", 0, 0, 0], ["Sc", "3a", 0, 0, 0.1958], ["Sc", "3a", 0, 0, 0.5049], ["In", "3a", 0, 0, 0.7017], ["S", "9b", 0.0015, 0.69, 0.5972], ["S", "9b", 0.0107, 0.3102, 0.0975]], "relaxed_in": "r²SCAN", "starting_structure": "a calculated one from the Alexandria database"}, "ground_state": {"method": "r²SCAN", "program": "our DFT code", "energy_above_hull_meV_per_atom": 45, "magnetic_order": "none"}, "notes_on_the_results": {"notes": ["Aligned by the mean electrostatic potential, HSE06's valence-band top lies 0.33 eV below r²SCAN's, and its conduction-band bottom 0.28 eV above r²SCAN's, whose gap is 1.80 eV with the supercell's settings. Unless it is said below, a deep level stays put while those edges move, so its depth changes by that edge's shift.", "The level (+2/0) takes more than one electron at once (negative U), and there the charge +1 lies 0.16 eV higher. The level (0/−2) is where those two charges cross, but the charge −1 may be stable between them, since not every starting structure settled in the search for a distortion that traps its hole. The charge of 0 may not be stable at all, since the state at a charge of −1 may lie lower.", "At a charge of −2, it has 3 Sc at 2.56 to 2.62 Å, 1 In at 2.58 Å and 3 S at 2.62 to 2.96 Å, and one S atom has moved 0.8 Å away from it. At a charge of 0, it has 1 S at 2.06 Å, and one S atom has moved 1.0 Å away from it. At a charge of +2, it has 2 S at 2.05 to 2.10 Å, and one In atom has moved 2.1 Å away from it. At a charge of +3, with one unpaired electron and 70% of the atoms' spin on two S, it has 2 S at 2.05 to 2.09 Å, and one In atom has moved 2.2 Å away from it. At a charge of +4, it has 2 S at 2.07 to 2.10 Å, and one In atom has moved 2.0 Å away from it.", "These energies put the crystal 45 meV per atom above its competing phases of other formulas, so it is taken as level with them, which narrows the chemical potentials' range or fixes them.", "At a charge of +2 the defect can capture an electron from the conduction-band bottom, which frees 1.63 eV. The atoms then rearrange, by 31.7 amu^½ Å in mass-weighted distance, and give 1.33 eV to phonons, so the emission peaks at 0.30 eV. Of that relaxation, 0.12 eV is the correction for the cell's size, mostly for the ions' polarisation beyond it. The motion and its forces are only those within the cell. An atom moves by 1.5 Å or more, so that distance is too long if a like site lies nearer. By the forces that set off that motion, the phonons' mean energy is 10 meV, and so the Huang–Rhys factor is 127. That makes the band 0.28 eV wide at half its height in the cold, and 0.62 eV at 300 K. The two states' parabolas cross 0.02 eV up, which is the classical barrier to capture without light. Any error in HSE06's gap passes into these energies. This capture is at the level (+2/+1), 0.77 eV above the valence-band top and 1.63 eV below the conduction-band bottom. That isn't among the levels above, since the state at a charge of +1 misses being stable by 0.16 eV where it comes nearest. In that state, with one unpaired electron and 61% of the atoms' spin on three S, it has 1 S at 2.03 Å, and one S atom has moved 1.1 Å away from it. One pair of parabolas doesn't describe so long a move, so the phonons' energy, the Huang–Rhys factor and the barrier can't be trusted. By these energies so much of what the capture frees goes to phonons that it would hardly give light, so its peak and width are only for information. In our tests in GaN, this method's emission peaks were 0.15 to 0.9 eV too low.", "The search stops at a charge of +4, though the defect has more electrons to lose. So a level may be missing, and the formation energy too high where the Fermi level is low. Not every starting structure settled in the search for a distortion that traps a hole at a charge of −2, so a lower state at a charge of −1 may have been missed.", "These further numbers aren't settled. At a charge of −1 the search for a trapped hole found one that is bound by 1.56 eV, but only 15% of it lies on its leading atom. The distortion that traps the hole costs 0.59 eV, so that its light would peak at 0.25 eV. With a calculated band mass of 0.6 free-electron masses, a hydrogen-like model would bind the hole at a charge of −1 by roughly 0.076 eV.", "With the Fermi level less than 0.27 eV above the valence-band top its energy is below zero, so it would form until it had pushed the Fermi level back.", "The size correction reaches 2.0 eV, so the energy at a charge of +4 is less sure. The level (0/−2) lies inside r²SCAN's own conduction band, and would leave the gap if it moved with that edge to HSE06's. The charge +3 is stable by only 0.05 eV, which is within this method's error, so it may not be stable at all. Each charge's spin was chosen at a k-point that splits degenerate levels, and in PBEsol unless another came close there, so a higher one may be the true one. Only its likeliest places were calculated, so a lower one may have been missed. At a charge of +2, +3 and +4 it has pushed one In so far that it may have taken that atom's site, and left that atom as the interstitial. The two may then cost less apart. Only the nearest neighbours are listed, so longer bonds may be left out. HSE06 often makes so wide a gap too narrow, by a few tenths of an eV or, in the widest, by over 2 eV, so levels may lie further from one edge or both than is given, and one just inside the true gap may be missed. The edges' error also passes into the formation energies of charged states, and of those with a shallow or localised carrier."], "on_the_method": {"known_error": "This sort of defect wasn't checked systematically, but donors' levels deeper than 0.1 eV were 0.4 eV from measured ones on average, and anion vacancies' 0.6 eV; formation energies were 0.5 eV off for Schottky and Frenkel pairs, nearly all in halides, and a like calculation of neutral oxygen vacancies was 0.8 eV off."}}, "run_times": {"this_property": ["Our DFT code, r²SCAN single point (10 atoms, 50 k-points): 7 s on 4 vCPUs (Intel Xeon 6975P-C).", "Our DFT code, HSE06 single point with band energies (10 atoms, 50 k-points, bands at 2 k-points): 57 s on 16 vCPUs (AMD EPYC).", "Our DFT code, r²SCAN single point with band energies (10 atoms, 98 k-points, bands at 4 k-points): 12 s on 4 vCPUs (Intel Xeon Platinum 8259CL).", "Our DFT code, r²SCAN DFPT Γ-point phonons, permittivity and Born charges with their ground state (10 atoms, 81 k-points, further k-points of its own for the field's response): 5 s on one H100 GPU.", "pydefect, finite-size charge corrections, 34 runs: 2 to 5 s each on 4 vCPUs (AMD EPYC), summing to 95 s.", "Its runs, timed or not, include those on the perfect crystal, and any on an element, but not those behind its hull of competing phases."]}}